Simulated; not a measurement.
{"formula": "LaBiO4", "space_group": "I4_1/a", "property": "Seebeck coefficient against doping and temperature", "of": {"carriers": "electrons"}, "method": {"name": "Boltzmann equation at a constant relaxation time, on r²SCAN's bands with spin–orbit coupling", "program": "The DFT code and BoltzTraP2 26.3.1", "known_error": "In our only tests with gaps over 1 eV in r²SCAN, on three oxides and TiCoSb, whose gaps reach 2.2 eV, it fell short of all 14 measured coefficients, typically by a third."}, "notes": ["BoltzTraP2 interpolated the bands from 115 k-points that symmetry leaves distinct, and misses further points near the edges by about 2 meV.", "Each mass is that of one parabolic band with as many electrons and the same conductivity or Seebeck coefficient.", "The values without an axis are for grains of all orientations side by side.", "While one sign of carrier conducts, the coefficient depends on how the relaxation time changes with energy, and not on its length. The second set of values has scattering in proportion to the density of states, which in doped crystals missed measurements by more, nearly always falling short, and sometimes had the wrong sign.", "The highest power factor is sought among the dopings of 10¹⁷ to 10²¹ per cm³ that give the coefficient the carriers' own sign, and leave the Fermi level within 0.5 eV of the gap.", "Doping only moves the Fermi level in the static crystal's bands, which is crude at 10²¹ per cm³. Phonon drag and polarons are left out, and whether the crystal can be so doped or so heated isn't calculated.", "The remaining notes are on the crystal's structure and ground state.", "The gap in r²SCAN is typically 20 to 30% too narrow, by our tests."], "caution": "Some of these results are doubtful; see the notes after them.", "structure": {"origin_choice": 2, "cell": {"a": 5.54, "c": 11.72}, "sites": [["La", "4a", 0, 0.25, 0.125], ["Bi", "4b", 0, 0.25, 0.625], ["O", "16f", 0.1842, 0.002, 0.7165]], "relaxed_in": "r²SCAN", "starting_structure": "a guess, made by putting other elements into another crystal's structure, and relaxing or resizing it with learned potentials"}, "values": {"net_doping_per_cm3": [1e+18, 1e+19, 1e+20, 1e+21], "seebeck_coefficient_microvolt_per_K": {"300 K": [-403, -213, -71, -18], "600 K": [-497, -302, -130, -41], "900 K": [-556, -359, -177, -63]}, "seebeck_coefficient_with_scattering_by_density_of_states_microvolt_per_K": {"300 K": [-348, -164, -36, 14], "600 K": [-438, -244, -77, 23], "900 K": [-490, -294, -113, 18]}, "seebeck_coefficient_by_axis_microvolt_per_K": {"a": {"300 K": [-403, -213, -71, -20], "600 K": [-498, -303, -131, -46], "900 K": [-558, -361, -179, -70]}, "c": {"300 K": [-402, -212, -69, -12], "600 K": [-494, -299, -126, -26], "900 K": [-551, -354, -170, -43]}}, "conductivity_over_relaxation_time_1e18_per_ohm_m_s": {"300 K": [0.054, 0.53, 4.6, 26], "600 K": [0.048, 0.48, 4.3, 24], "900 K": [0.043, 0.42, 3.9, 22]}, "conductivity_over_relaxation_time_by_axis_1e18_per_ohm_m_s": {"a": {"300 K": [0.055, 0.54, 4.8, 28], "600 K": [0.05, 0.49, 4.5, 26], "900 K": [0.044, 0.44, 4.1, 24]}, "c": {"300 K": [0.051, 0.5, 4.3, 21], "600 K": [0.045, 0.45, 4.0, 20], "900 K": [0.04, 0.39, 3.5, 18]}}, "undoped_seebeck_coefficient_microvolt_per_K": {"900 K": -806}, "undoped_seebeck_coefficient_with_scattering_by_density_of_states_microvolt_per_K": {"900 K": -870}, "undoped_seebeck_coefficient_by_axis_microvolt_per_K": {"a": {"900 K": -838}, "c": {"900 K": -739}}, "undoped_conductivity_over_relaxation_time_1e18_per_ohm_m_s": {"900 K": 0.00054}, "undoped_conductivity_over_relaxation_time_by_axis_1e18_per_ohm_m_s": {"a": {"900 K": 0.00055}, "c": {"900 K": 0.00052}}, "undoped_carriers_of_each_sign_per_cm3": {"900 K": 1.2e+16}, "fermi_level_above_the_conduction_band_bottom_eV": {"300 K": [-0.06, 0.01, 0.14, 0.5], "600 K": [-0.17, -0.05, 0.12, 0.47], "900 K": [-0.31, -0.13, 0.09, 0.43]}, "conductivity_mass_in_electron_masses": {"300 K": [0.53, 0.54, 0.61, 1.1], "600 K": [0.58, 0.59, 0.65, 1.2], "900 K": [0.66, 0.66, 0.72, 1.3]}, "seebeck_mass_in_electron_masses": {"300 K": [0.49, 0.5, 0.52, 0.6], "600 K": [0.51, 0.52, 0.54, 0.69], "900 K": [0.54, 0.54, 0.56, 0.71]}, "highest_power_factor_over_relaxation_time_1e10_W_per_m_K2_s": {"300 K": 2.7, "600 K": 7.3, "900 K": 13}, "doping_at_that_power_factor_per_cm3": {"300 K": 3e+19, "600 K": 9e+19, "900 K": 2e+20}, "seebeck_coefficient_at_that_power_factor_microvolt_per_K": {"300 K": -136, "600 K": -139, "900 K": -146}, "gap_of_these_bands_eV": 1.66}, "ground_state": {"method": "r²SCAN", "program": "dft", "energy_above_hull_meV_per_atom": 27, "magnetic_order": "none"}, "notes_on_the_results": {"notes": ["The bands have a gap of 1.66 eV, against a gap of 1.63 eV without spin–orbit coupling. r²SCAN puts empty f bands too low and filled ones too high, so these results would be unreliable if the narrow f bands of La lay near a band edge, which this calculation doesn't tell.", "Within 0.3 eV of their bottom, the conduction bands have minima at Γ (one valley).", "The undoped values hang on the gap, and the coefficient above all on the assumption that electrons and holes have the same relaxation time. At 900 K they hold only for a perfect crystal, since a real one's defects can outnumber so few carriers. At 900 K the coefficient can be tens of μV/K off, since the sums count no state over 18 kT from the Fermi level. At 300 and 600 K the gap is too wide for the sums to give them.", "The remaining notes are on the crystal's structure and ground state.", "The crystal lies 27 meV per atom above another structure of this formula, one from our own calculations in space group P2_1/c."]}, "run_times": {"this_property": ["r²SCAN+SOC single point with band energies, 3 runs (12 atoms, 4×4×4 k-mesh): from 9 s (bands at 21 k-points) to 17 s (bands at 100 k-points) on 16 vCPUs (AMD EPYC), summing to 40 s.", "BoltzTraP2, band interpolation and Boltzmann transport (12 atoms, 14 bands, 115 irreducible k-points): 7 s on 4 vCPUs (Intel Xeon).", "BoltzTraP2, band interpolation and search for valleys (12 atoms, 14 bands, 115 irreducible k-points): 3 s on 4 vCPUs (Intel Xeon).", "Together these used 11 vCPU-minutes."]}}